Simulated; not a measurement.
{"property": "XPS core-level shifts at a defect", "host": "zinc-blende ZnSe", "formula": "ZnSe", "space_group": "F-43m", "defect": "Al on a site of Zn next to Li on a site of Zn", "symbol": "Al_Zn–Li_Zn(0)", "charge": 0, "series": ["Core-level shifts of Al in zinc-blende ZnSe", "Core-level shifts of Li in zinc-blende ZnSe", "Core-level shifts of the host's atoms around a guest on a site of Zn next to Li on a site of Zn in zinc-blende ZnSe"], "method": "Every value is calculated by DFT, and not measured, in the plane-wave PAW program VASP 6.6.1. The cell has 216 sites, on a lattice from r²SCAN in our DFT code, with one mean-value k-point, a cutoff of 320 eV, a finer grid for the density than usual and the PAW files Al_GW, Li_GW, Se_GW and Zn. The start is the lowest state of this charge in an earlier search of many sites, shapes and spins, in r²SCAN and HSE06. Its relaxation is in the meta-GGA r²SCAN, as a closed shell. That state's bonds, charges and core levels are used to choose at most three atoms, within 5.5 Å of the defect. On that structure, r²SCAN, the screened hybrid HSE06 and the GGA PBEsol give each one's binding energy as the difference of two total energies (ΔSCF), without and with a whole core hole. Its electron leaves the cell, the valence electrons relax, and the atoms and the other core electrons are held. The hole has no spin, and there is no spin–orbit coupling. Such an energy holds a constant of the PAW file, so only its shift is given, from a reference in the same supercell. Our own code aligns each cell with the perfect one by its far atoms' core levels, and takes out the potential of a charged defect's images, as Kumagai and Oba's point charges (Phys. Rev. B 89, 195205) in the crystal's calculated static permittivity. Bader charges are from critic2, with the smooth valence density summed in the whole density's basins, so they can differ from all-electron ones. The warm-ups start from neutral atoms' density, which in a charged cell draws a harmless warning from VASP's mixer (BRMIX).", "definitions": "A positive shift is to a higher binding energy. It's that between two peaks of one sample, with one Fermi level, in the limit of few defects. A defect that moves the Fermi level also moves all the peaks together, which isn't counted. A charged defect's own potential is counted, with no screening by free carriers or by a nearby defect of the other sign. The initial-state part is from the Kohn–Sham core level in the ground state, and the screening part is the rest, which is negative where the electrons screen the hole better than at the reference. The final state is the one that an SCF with a closed shell reached, and there are no satellites, widths or intensities. Few atoms lie beside a dilute defect, so a shift doesn't show that its peak could be seen. A small v is a vacancy.", "lab_check": "This method missed its lab check, whose mark was a mean miss of 25%. On 36 shifts of a host's atom with one or two known bonds changed, r²SCAN's mean miss was 0.63 eV, or 56% of the measured shifts' mean size (59% in HSE06 and 52% in PBEsol). Of the 34 that were measured at 0.3 eV or more, it gave 33 the right sign and 1 almost no shift, but it gave the smaller shift of Si–H in silicon the wrong sign. All are lines of O, C, Si, Ge or As, so no metal's line was checked, and none was measured at a lone defect in a bulk crystal. They are of the same bond at a surface, at an interface or in a film, where its strain, screening and charge differ. Our shift was too large in 13 of the 14 where our defect was charged (mostly O–H), and too small in 15 of the 22 where it was neutral. On 6 shifts between two forms of a guest, mostly in heavily doped or implanted samples, r²SCAN's mean miss was 2.55 eV (89%), with every sign right. Most of that miss is from two shifts in SiO₂ between forms of opposite charge, which it made about 2.5 times too large.", "known_error": "In our tests in r²SCAN, a cell about twice as large moved 35 shifts at 16 charged defects by a mean 0.02 eV (1.5% of their mean size) and at most 0.08, and 12 shifts at 6 neutral ones by a mean 0.04 eV (6%) and at most 0.15, at a deep defect in silicon. A cutoff of 600 eV with harder PAW files for the light elements moved 20 shifts by a mean 0.01 eV (0.7%). Like atoms' core levels in the perfect cells differ by up to 0.04 eV, and mostly by under 0.01, so a shift of under 0.1 eV means little. Searching 61 defects again, with three times the random moves, found a lower state at 7 of their 183 stable charges (4%).", "notes": ["In our tests on a few gas molecules, the frozen core of this PAW file for Al put two Al 2p shifts a mean 0.15 eV (12%) off all-electron ΔSCF's in PySCF."], "lines": [{"line": "Al 2p", "atom": "Al1", "which": "the defect's own Al", "neighbours_in_r²SCAN": "4 Se at 2.37 to 2.42 Å", "Bader_charge_in_r²SCAN_e": 2.17, "against": "the line of Al_Zn(+1) in the same crystal", "shift_eV": {"r²SCAN": -0.38, "HSE06": -0.39, "PBEsol": -0.36}, "agreement_between_methods": "The three methods agree on the sign. They span 0.03 eV, or 8% of their mean size.", "parts_in_r²SCAN_eV": {"initial_state": -0.4, "screening": 0.02}, "alignment_and_images_included_in_r²SCAN_eV": -0.26, "reference_sites_in_r²SCAN": [{"neighbours": "4 Se at 2.41 Å", "Bader_charge_e": 2.17}]}, {"line": "Li 1s", "atom": "Li2", "which": "the defect's own Li", "neighbours_in_r²SCAN": "4 Se at 2.46 to 2.51 Å", "Bader_charge_in_r²SCAN_e": 0.84, "against": "the line of Li_Zn(-1) in the same crystal", "shift_eV": {"r²SCAN": 0.42, "HSE06": 0.43, "PBEsol": 0.4}, "agreement_between_methods": "The three methods agree on the sign. They span 0.03 eV, or 7% of their mean size.", "parts_in_r²SCAN_eV": {"initial_state": 0.41, "screening": 0.01}, "alignment_and_images_included_in_r²SCAN_eV": 0.26, "reference_sites_in_r²SCAN": [{"neighbours": "4 Se at 2.47 Å", "Bader_charge_e": 0.84}]}, {"line": "Se 3d", "atom": "Se3", "which": "the Se whose bonds the defect changes most, or one of several such, which is on or near a site of its own, 2.4 Å from the nearest part of the defect", "neighbours_in_r²SCAN": "1 Al at 2.37 Å, 2 Zn at 2.46 Å and 1 Li at 2.51 Å", "Bader_charge_in_r²SCAN_e": -1.16, "against": "the line of Se in the perfect crystal", "shift_eV": {"r²SCAN": 0.06, "HSE06": 0.06, "PBEsol": 0.03}, "agreement_between_methods": "The three methods agree that it's within 0.1 eV of zero. They span 0.03 eV.", "parts_in_r²SCAN_eV": {"initial_state": -0.1, "screening": 0.16}, "alignment_and_images_included_in_r²SCAN_eV": 0.0, "reference_sites_in_r²SCAN": [{"neighbours": "4 Zn at 2.45 Å", "Bader_charge_e": -0.8}]}], "structure_in_r²SCAN": {"shape": "One Al lies on a 4-fold site of Zn, with 4 Se at 2.37 to 2.42 Å. One Li lies on a 4-fold site of Zn, with 4 Se at 2.46 to 2.51 Å. Those two atoms are 4.01 Å apart.", "largest_force_eV_per_Å": 0.02, "triplet_above_the_closed_shell_at_this_structure_and_k_point_eV": 2.42, "nearest_and_most_shifted_atoms": {"columns": "atom, x, y and z (Å from the defect's middle), Bader charge (e), and initial-state shift (eV; Al 2p, Li 1s, Se 3d and Zn 2p) from its own site in the perfect crystal, or for one of the defect's own atoms from its reference", "rows": ["Al1 -1.417 -0.018 1.418 +2.17 -0.40", "Li2 1.417 0.018 -1.417 +0.84 +0.41", "Se3 -0.051 -1.393 0.051 -1.16 -0.10", "Se4 -2.828 -1.382 2.829 -1.05 +0.38", "Se5 -0.029 1.402 2.805 -1.05 +0.33", "Se6 -2.805 1.402 0.029 -1.05 +0.33", "Se7 -0.004 1.424 -2.843 -0.89 -0.52", "Se8 2.843 1.424 0.004 -0.89 -0.52", "Se9 2.831 -1.413 -2.831 -0.90 -0.58", "Zn10 -1.357 2.845 -1.474 +0.80 -0.01", "Zn11 1.474 2.845 1.357 +0.80 -0.01", "Zn12 4.226 -0.026 -4.226 +0.80 -0.19", "Zn13 1.403 -2.821 1.438 +0.80 +0.03", "Zn14 -1.437 -2.821 -1.402 +0.80 +0.03", "Zn15 1.385 2.827 -4.233 +0.80 -0.17", "Zn16 4.233 2.827 -1.385 +0.80 -0.17", "Zn17 -4.277 0.046 4.277 +0.80 +0.17"]}, "references": {"Al_Zn(+1)": "One Al lies on a 4-fold site of Zn, with 4 Se at 2.41 Å.", "Li_Zn(-1)": "One Li lies on a 4-fold site of Zn, with 4 Se at 2.47 Å."}, "primitive_cell_Å": ["2.8333 -2.8333 0.0000", "-2.8333 0.0000 -2.8333", "2.8333 2.8333 0.0000"], "supercell_matrix": [[-3, 0, 3], [-3, 0, -3], [-3, -6, -3]], "nearest_image_Å": 17}, "run_times": ["r²SCAN relaxation in VASP, with core levels and a triplet's single point, 3 runs (216 atoms): 1,660 to 2,790 s each on 16 vCPUs (AMD EPYC, Intel Xeon).", "r²SCAN relaxation of the perfect cell in VASP, with core levels (216 atoms): 1,270 s on 16 vCPUs (AMD EPYC).", "r²SCAN single point in VASP, and its Bader charges in critic2, 4 runs (216 atoms): 962 to 1,537 s each on 16 vCPUs (AMD EPYC, Intel Xeon).", "r²SCAN single points without a core hole and with each, in VASP, from a semilocal warm-up, 4 runs (216 atoms): 1,395 to 3,895 s each on 16 vCPUs (AMD EPYC, Intel Xeon).", "HSE06 single point without a core hole, in VASP, from a semilocal warm-up, 4 runs (216 atoms): 4,640 to 6,090 s each on 16 vCPUs (AMD EPYC, Intel Xeon).", "HSE06 single point with a core hole, in VASP, from a semilocal warm-up, 6 runs (216 atoms): 5,269 to 9,613 s each on 16 vCPUs (AMD EPYC, Intel Xeon).", "PBEsol single points without a core hole and with each, in VASP, from a semilocal warm-up, 4 runs (216 atoms): 960 to 2,008 s each on 16 vCPUs (AMD EPYC).", "PBEsol single point without a core hole, in VASP, from a semilocal warm-up (216 atoms): 450 s on 16 vCPUs (AMD EPYC)."]}